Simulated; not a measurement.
{"formula": "MnRhSi", "space_group": "P-62m", "property": "magnetic ground state among collinear orders", "method": {"name": "r²SCAN", "program": "dft", "known_error": "On metals of V to Ni other than oxides and halides in our tests, it told rightly whether a magnet has a net moment or is an antiferromagnet in 82 of 96, made strong magnets' net moments 14% too large on average, and gave moments to 13 of 22 that have no magnetic order. Its competing phases and elements may have used any of our builds. Put on one zero, their energies agreed within 0.13 meV per atom in nine of ten, but about one magnetic run in fifty ended in another state."}, "notes": ["The moments are spins alone, and a site's is that within a sphere whose radius is about 0.4 of its atom's shortest bond.", "A label such as Si2 counts that element's sites, in the structure's order.", "Moments that are too large can reverse the polarisation's sign, as they do in iron.", "In our tests r²SCAN made most magnetic metals' net moments too large, a few by over half. A weak moment can be several times too large, and even a large one may not be real.", "r²SCAN's large moments on Mn made several metals' volumes over 5% too large in our tests."], "caution": "Some of these results are doubtful; see the notes after them.", "structure": {"cell": {"a": 6.363, "c": 3.545}, "sites": [["Mn", "3f", 0.4071, 0, 0], ["Rh", "3g", 0.7424, 0, 0.5], ["Si", "1a", 0, 0, 0], ["Si", "2d", "1/3", "2/3", 0.5]], "relaxed_in": "r²SCAN", "starting_structure": "a calculated one from the Open Quantum Materials Database"}, "values": {"magnetic_order": "ferromagnetic", "kind_of_order_is_decided_in_this_method": true, "net_moment_μB_per_formula_unit": 3.98, "magnetisation_T": 1.12, "site_moments_μB": {"Mn": 3.77, "Rh": 0.27, "Si2": -0.13}, "spin_polarisation_at_fermi_level_percent": -20, "list_of_orders": [{"order": "parallel spins", "energy_meV_per_magnetic_atom": 0}, {"order": "spins opposed in 1/3 of the Mn–Mn pairs at 3.34 Å, none at 3.55 Å and 2/3 at 6.36 Å", "energy_meV_per_magnetic_atom": 52}, {"order": "spins opposed in none of the Mn–Mn pairs at 3.34 Å, half at 3.55 Å and none at 6.36 Å", "energy_meV_per_magnetic_atom": 71}, {"order": "spins opposed in none of the Mn–Mn pairs at 3.34 Å, all at 3.55 Å and none at 6.36 Å", "energy_meV_per_magnetic_atom": 123}]}, "ground_state": {"method": "r²SCAN", "program": "dft", "energy_above_hull_meV_per_atom": 0}, "notes_on_the_results": {"notes": ["By their coarse meshes of k-points, the list's energies can be several meV off.", "The polarisation is averaged over about 0.1 eV, and is negative since it favours the minority spin.", "This is the lowest state found from ten collinear starts. The list's distances and energies, per Mn, are from rougher runs with fewer k-points, on the structure relaxed from parallel spins. With the two compared states relaxed and with the full k-points, the best other state lies 41 meV per Mn higher. The list leaves out further states, from +124 up."]}}